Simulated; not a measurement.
{"formula": "CsYTe3O8", "space_group": "R-3", "property": "an insulator's quasiparticle gap, as photoemission measures it", "method": {"name": "a repeat of G₀W₀, starting from the crystal as relaxed in r²SCAN", "program": "VASP 6.6.1", "settings": {"start": "r²SCAN"}, "as_run": ["G₀W₀ was repeated only on a coarser k-mesh and with the smaller bases, with no estimate of the repeat's own error. The corrections for finer meshes and for the largest basis are our DFT code's in both results, and are unchecked."], "by_quantity": ["band gap, least direct gap: G₀W₀ from r²SCAN"], "the_first_calculation_in_general": "One step of many-body perturbation theory corrects a starting functional's band edges for screened exchange and correlation. Excitons, phonons and spin–orbit coupling, which usually lower absorption edges, are left out. Started from r²SCAN it averaged 0.1 eV above 24 simple solids' measured gaps, and started from HSE06 0.3, scattering by 0.2. From r²SCAN, shallow filled d levels left gaps too narrow, by 1.4 eV in CuCl and 0.5 in ZnO, probably partly because our basis is incomplete. Our DFT code calculates the quasiparticle levels. Our own scripts extrapolate them in plane waves and k-points, interpolate the corrections onto the crystal's denser bands, and for heavy atoms may estimate spin–orbit coupling from its effect in r²SCAN."}, "caution": "Some of these results are doubtful; see the notes after them.", "values": {"band_gap_by_G₀W₀_from_r²SCAN_in_eV": 5.35, "least_direct_gap_by_G₀W₀_from_r²SCAN_in_eV": 5.4, "excess_of_the_least_direct_gap_over_the_band_gap_by_G₀W₀_from_r²SCAN_in_eV": 0.04}, "structure": {"cell": {"a": 7.341, "c": 29.149}, "sites": [["Cs", "6c", 0, 0, 0.1422], ["Y", "3a", 0, 0, 0], ["Y", "3b", 0, 0, 0.5], ["Te", "18f", 0.0011, 0.4972, 0.9402], ["O", "6c", 0, 0, 0.261], ["O", "6c", 0, 0, 0.383], ["O", "18f", 0.0062, 0.2486, 0.9515], ["O", "18f", 0.0413, 0.5244, 0.1227]], "relaxed_in": "r²SCAN", "starting_structure": "a measured one from the Crystallography Open Database"}, "notes_on_the_results": {"notes": ["VASP repeated G₀W₀ from r²SCAN on the ground state's structure, with its own PAW files, on 4 k-points. A band edge lies off that mesh, so the two codes are taken to differ there as they do on it. VASP also repeated the runs that extrapolate the basis, up to a cutoff of 165 eV in the screening, on a coarse mesh. The corrections for finer meshes and higher cutoffs are our DFT code's.", "Band gap by G₀W₀: 5.35 eV with VASP's runs in place of those of our DFT code, against 5.35 from our DFT code alone. The least direct gap is 5.40 eV, against 5.39.", "G₀W₀ was repeated only on a coarser k-mesh and with the smaller bases, with no estimate of the repeat's own error. The corrections for finer meshes and for the largest basis are our DFT code's in both results, and are unchecked."]}, "run_times": {"this_calculation": ["VASP, G₀W₀@r²SCAN quasiparticle energies with their ground state, 2 runs (26 atoms, 4 k-points): 14 min (1,248 bands, 105 eV screening cutoff) and 25 min (1,168 bands, 100 eV screening cutoff) on 16 vCPUs (AMD EPYC).", "VASP, G₀W₀@r²SCAN quasiparticle energies with their ground state (26 atoms, 4 k-points, 2,340 bands, 165 eV screening cutoff): 35 min on 60 vCPUs (Intel Xeon).", "Together these used 46 vCPU-hours."]}}